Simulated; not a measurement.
{"formula": "Bi2TiO5", "space_group": "Cmc2_1", "property": "surface energy and band edges", "of": {"face": "(1 0 0)", "termination": "O, with Bi at 1.22 Å, O at 2.42 Å and TiO at 3.92 Å beneath it as cut"}, "method": {"name": "r²SCAN on a slab, with HSE06 for the band edges that are marked so", "program": "dft", "known_error": "In our tests on ten faces, ionisation energies were on average 0.4 eV off in HSE06 and 0.8 in r²SCAN, and up to 1.1 and 1.7 too low (MgO), and seven faces' affinities 0.3 and 0.4 eV off on average, and up to 0.9 and 1.2; the surface energy is untested."}, "notes": ["The band edges are the crystal's own, and leave out the face's states in the gap.", "The cut parts a slightly buckled plane of atoms, and a face that ends in the whole plane can have very different values.", "The cut breaks 12.9 Bi–O (2.33 Å) bonds per nm², besides 12.9 Bi–O (2.77 Å) contacts, for the two new faces together.", "The slab is bare and stoichiometric. A learned potential (PET-OMat) chose its cut and starting positions, from which r²SCAN relaxed it, with its middle held. A reconstruction may have been missed.", "The remaining notes are on the crystal's structure and ground state.", "With spin–orbit coupling a gap in r²SCAN is usually too narrow, so it needn't be nearer the real one than the gap without."], "caution": "The crystal's structure or ground state is in some doubt; see the notes after the results.", "values": {"surface_energy_J_per_m2": 0.76, "ionisation_energy_eV": 7.5, "electron_affinity_eV": 4.35, "ionisation_energy_hse06_eV": 8.03, "electron_affinity_hse06_eV": 4.14, "gap_at_face_eV": 2.91, "filled_surface_states_above_valence_top_eV": 0.23, "tensile_surface_stress_averaged_over_directions_N_per_m": 0.1, "outer_atoms_move_out_from_slab_middle_A": {"O": -0.19}}, "structure": {"cell": {"a": 15.939, "b": 5.596, "c": 5.562}, "sites": [["Bi", "8b", 0.1693, 0.2063, 0], ["Ti", "4a", 0, 0.3087, 0.4531], ["O", "4a", 0, 0.4205, 0.7658], ["O", "8b", 0.094, 0.1467, 0.3856], ["O", "8b", 0.2458, 0.0297, 0.7122]], "relaxed_in": "r²SCAN", "starting_structure": "a calculated one from the Materials Project", "slab": {"atoms": 48, "thickness_A": 23.9, "surface_cell": {"a": 5.56, "b": 5.6, "gamma": 90.0}}}, "ground_state": {"method": "r²SCAN", "program": "dft", "energy_above_hull_meV_per_atom": 14, "magnetic_order": "none"}, "notes_on_the_results": {"notes": ["The values leave out spin–orbit coupling, which takes the crystal's gap from 3.14 to 2.91 eV, and can move both band edges.", "The remaining notes are on the crystal's structure and ground state.", "Only estimates put some other structures of this formula higher, so one may still be lower. They rest partly on a stored DFT result in the DFT code's r²SCAN+rVV10, shifted by a fit to the scale of the DFT code's r²SCAN, and partly on a structure that a learned potential relaxed, and DFT didn't.", "Without spin–orbit coupling, a wide gap in r²SCAN of an oxide of Bi is typically within about 10% of the measured edge of absorption."]}, "run_times": {"this_property": ["The learned potential PET-OMat, first guess at the structure, which DFT may not use (16 atoms): 9 s on 4 vCPUs (Intel Xeon).", "The learned potential PET-OMat, screening and relaxations of candidate slabs, 3 runs (at most 128 atoms): from 2.3 min (1 face) to 10 min (12 faces) on 16 vCPUs, summing to 15 min.", "r²SCAN relaxation in a fixed cell (48 atoms, 6 k-points, cell with vacuum, 8 steps): 5 s on one H100 GPU.", "r²SCAN relaxation in a fixed cell, 7 runs (cell with vacuum): from 26 s (32 atoms, 6 k-points, 8 steps) to 93 s (80 atoms, 6 k-points, 10 steps) on 16 vCPUs (AMD EPYC), summing to 4.9 min.", "r²SCAN single point, 10 runs: from 10 s (16 atoms, 56 k-points) to 57 s (48 atoms, 8 k-points, cell with vacuum) on 4 vCPUs, summing to 5.6 min.", "r²SCAN single point, 5 runs (cell with vacuum): from 17 s (48 atoms, 6 k-points) to 49 s (80 atoms, 8 k-points) on 16 vCPUs (AMD EPYC), summing to 2.5 min.", "r²SCAN single point with band energies, 4 runs (cell with vacuum): from 50 s (48 atoms, 16 k-points, bands at 28 k-points) to 2.2 min (80 atoms, 8 k-points, bands at 18 k-points) on 16 vCPUs (AMD EPYC), summing to 5.2 min.", "r²SCAN single point with band energies, 2 runs (16 atoms, bands at 1 k-point): 9 s (24 k-points) and 10 s (36 k-points) on 4 vCPUs (AMD EPYC).", "HSE06 single point with band energies (16 atoms, 24 k-points, bands at 3 k-points): 32 s on 16 vCPUs (AMD EPYC).", "HSE06 single point, 4 runs (cell with vacuum): from 3.2 min (32 atoms, 9 k-points) to 33 min (48 atoms, 6 k-points) on 16 vCPUs (AMD EPYC), summing to 48 min.", "Together these used 21 vCPU-hours and 5 s of an H100.", "These runs were for 4 cuts of its faces together."]}}